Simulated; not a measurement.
{"formula": "CaF2", "space_group": "Fm-3m", "property": "point defect", "of": {"defect": "Tb on Ca's site"}, "method": {"name": "HSE06 supercell at one k-point, with the atoms relaxed from where r²SCAN left them after a search in PBEsol, and corrected for its size, with r²SCAN's changes of energy in a larger supercell of 117 atoms, with the 4f electrons of Tb held in the core, as many as Tb³⁺ has", "program": "VASP 6.6.1, with our DFT code for the band gap and the permittivities, and pydefect 0.10.1 for the correction", "known_error": "This sort of defect wasn't checked systematically, but donors' levels deeper than 0.1 eV were 0.3 eV from measured ones on average, and anion vacancies' 0.5 eV; any level at which the 4f shell of Tb gains or loses an electron is missing, and so is any charge that needs one; those tests had no larger supercell and no relaxation in the hybrid."}, "notes": ["Charges from +1 to −1 were calculated, in a supercell of 60 atoms whose images lie 10.2 Å apart. There, at one mean-value k-point, away from Γ, VASP relaxed eight defect structures with PBEsol, and then, with r²SCAN, the best at each charge that the defect held. A relaxation stops, often at its first step in the second functional, once it is predicted to gain under 4 meV more in the first or 8 meV in the second, and that gain is counted. One that runs out of steps may have up to 50 meV left. The size correction (after Kumagai and Oba) uses a static permittivity of 7.2.", "The 4f electrons of Tb are held in the core, so any band edge, level or trapping that they would bring is left out.", "Only the nearest neighbours are listed, so longer bonds may be left out.", "The remaining notes are on the crystal's structure and ground state.", "The gap of a halide in r²SCAN is typically 25 to 35% too narrow, by our tests."], "caution": "Some of these results are doubtful; see the notes after them.", "structure": {"cell": {"a": 5.44}, "sites": [["Ca", "4a", 0, 0, 0], ["F", "8c", 0.25, 0.25, 0.25]], "relaxed_in": "r²SCAN", "starting_structure": "a measured one from the Crystallography Open Database"}, "values": {"host_band_gap_eV": 9.45, "stable_charges": null, "transition_levels": [{"charges": "+1/0", "above_valence_band_eV": null, "below_conduction_band_eV": null}, {"charges": "0/-1", "above_valence_band_eV": null, "below_conduction_band_eV": null}]}, "ground_state": {"method": "r²SCAN", "program": "our DFT code", "energy_above_hull_meV_per_atom": 0, "magnetic_order": "none"}, "notes_on_the_results": {"notes": ["VASP then relaxed the perfect cell and four of the defect's structures in HSE06, on the same lattice. The perfect cell's atoms hardly moved. The valence-band top is the perfect cell's highest level, moved by r²SCAN's step from its k-point to the true top, and the gap of 9.4 eV is HSE06's by our DFT code.", "With r²SCAN, VASP also relaxed the states that are stable or nearly so in a larger supercell, of 117 atoms whose images lie 12.8 Å apart, and corrected them likewise. That changed their energies by +0.05 eV at +1 and −0.01 eV at 0. HSE06 wasn't run in that cell, and its energies at those charges are given the same changes.", "As the Fermi level rises through the gap, the defect's charge seems to go from +1 to 0, then −1. (+1/0) isn't settled: at a charge of 0, the study in r²SCAN, with self-interaction taken out, traps its electron, and the hybrid binds it less than that study does, and by under 0.6 eV if at all, starting from a structure from that study. Whatever that state's energy, the charges +1 and −1 cross 9.14 eV above the valence-band top and 0.30 eV below the conduction-band bottom, so the donor level is at least that deep. (0/−1) isn't settled: at a charge of 0, the study in r²SCAN, with self-interaction taken out, traps its electron, and the hybrid binds it less than that study does, and by under 0.6 eV if at all, starting from a structure from that study. The charge of −1 may not be stable at all, since the state at a charge of 0 may lie lower.", "Counting from the valence-band top, the study from r²SCAN's energies, in the same gap, has (+1/0) at 7.84 eV. That study's energy at a charge of 0 isn't plain r²SCAN's, whose self-interaction tends to spread a carrier. The trapped electron's energy is taken from its orbital, as calculated in the same structure without that carrier. Not all of that study's levels are settled.", "At a charge of +1, it has 8 F at 2.28 Å, where Ca had 8 F at 2.36 Å. At a charge of −1, it has 8 F at 2.28 to 2.48 Å, where Ca had 8 F at 2.36 Å, and lies 0.3 Å off the site.", "The defect's own relaxation in HSE06 gained 0.00 eV at +1 and 0.01 eV at −1. With self-interaction taken out, the study in r²SCAN traps an electron 1.61 eV from the conduction-band bottom, at a charge of 0. Methods can differ by half an eV or more on such a carrier, even on one structure.", "These further numbers aren't settled. A state at a charge of 0 isn't counted, since a carrier is bound less than in r²SCAN with its self-interaction taken out. If it is counted, then by HSE06's own states, at +1, 0 and −1, (+1/0) lies 0.59 eV below the conduction-band bottom, and (0/−1) lies 0.02 eV below the conduction-band bottom.", "No starting structure put a second electron into the first one's distortion, so a state with two may lie lower than any here, which would deepen its level or add one.", "HSE06 often makes so wide a gap too narrow, by a few tenths of an eV or, in the widest, by over 2 eV, so levels may lie further from one edge or both than is given, and one just inside the true gap may be missed.", "The remaining notes are on the crystal's structure and ground state.", "Only estimates put some other structures of this formula higher, so one may still be lower. They rest partly on a stored DFT result in our DFT code's r²SCAN+rVV10, shifted by a fit to the scale of our DFT code's r²SCAN, and partly on a structure that a learned potential relaxed, and DFT didn't."]}, "run_times": {"this_property": ["Our DFT code, r²SCAN single point (3 atoms, 6×6×6 k-mesh): 3 s on 4 vCPUs (AMD EPYC).", "Our DFT code, HSE06 single point with band energies (3 atoms, 5×5×5 k-mesh, bands at 3 k-points): 5 s on 16 vCPUs (AMD EPYC).", "Our DFT code, r²SCAN single point with band energies (3 atoms, 432 k-points, bands at 4 k-points): 3 s on 4 vCPUs (AMD EPYC).", "Our DFT code, r²SCAN DFPT Γ-point phonons, permittivity and Born charges with their ground state (3 atoms, 6×6×6 k-mesh, 6×6×6 k-mesh for the density and further k-points of its own for the field's response): 6 s on 4 vCPUs (AMD EPYC).", "pydefect, finite-size charge corrections, 15 runs: 2 to 3 s each on 4 vCPUs, summing to 32 s.", "Its runs, timed or not, include those on the perfect crystal, and the semilocal search for the defect's structures."]}}